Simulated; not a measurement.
{"formula": "ZrSe", "space_group": "P-6m2", "property": "band gap", "method": {"name": "HSE06, without phonons or spin–orbit coupling", "program": "dft", "known_error": "In our tests HSE06 closed several narrow gaps, of up to 0.3 eV, and an optical one of 0.75 eV. A zero can also be false where the real crystal has a lower symmetry."}, "notes": ["The calculation keeps the crystal's symmetry, so it could miss a gap that needs orbitals or charges to order, or atoms to pair."], "values": {"band_gap_eV": 0.0}, "structure": {"cell": {"a": 3.579, "c": 3.627}, "sites": [["Zr", "1a", 0, 0, 0], ["Se", "1d", "1/3", "2/3", 0.5]], "relaxed_in": "r²SCAN", "starting_structure": "a calculated one from the Materials Project"}, "ground_state": {"method": "r²SCAN", "program": "dft", "energy_above_hull_meV_per_atom": 0, "band_gap_eV": 0.0, "magnetic_order": "none"}, "notes_on_the_results": {"notes": ["The valence and conduction bands overlap, by at least 0.25 eV."]}, "run_times": {"this_property": ["HSE06 single point with band energies (2 atoms, 8×8×8 k-mesh, bands at 7 k-points): 57 s on 16 vCPUs (AMD EPYC)."]}}